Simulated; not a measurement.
{"formula": "NbPd2Zn", "space_group": "P4/mmm", "property": "relaxed structure and formation energy", "method": {"name": "r²SCAN", "program": "dft", "known_error": "On alloys and other crystals with few anions or none in our tests, it missed measured formation enthalpies by 0.05 eV per atom and volumes by 1.5% on average. Its competing phases and elements may have used one too. Put on one zero, their energies agreed within 0.13 meV per atom in nine of ten, but about one magnetic run in fifty ended in another state."}, "notes": ["A learned potential took the relaxation's first steps, and DFT finished it. No distortion of lower symmetry was looked for, except any that an order of spins or orbitals brings, so the crystal may be unstable against one.", "The hull is built from a list of measured and predicted phases of these elements, in the same method. Most of those were relaxed by a learned potential and then loosely by DFT, which in a few left the potential's cell as it was.", "In our tests the cohesive energies of 22 transition metals missed by 0.4 eV per atom on average, and a compound carries its elements' errors in proportion.", "The states at the Fermi level are averaged over about 0.1 eV.", "The formation energy is relative to bcc Nb, fcc Pd (ferromagnetic in r²SCAN, unlike the real metal; the moments lower that metal by about 10 meV per Pd atom) and hcp Zn.", "Our list of phases has no other structure of this formula, so none was compared."], "structure": {"cell": {"a": 2.842, "c": 7.429}, "sites": [["Nb", "1a", 0, 0, 0], ["Pd", "2h", 0.5, 0.5, 0.2694], ["Zn", "1b", 0, 0, 0.5]], "relaxed_in": "r²SCAN", "before_relaxation": {"source": "a calculated one from the Open Quantum Materials Database", "space_group": "P4/mmm", "cell": {"a": 2.869, "c": 7.519}, "sites": [["Nb", "1a", 0, 0, 0], ["Pd", "2h", 0.5, 0.5, 0.2669], ["Zn", "1b", 0, 0, 0.5]]}}, "values": {"formation_energy_eV_per_atom": -0.463, "energy_above_hull_meV_per_atom": 5, "cohesive_energy_eV_per_atom": 4.49, "band_gap_eV": 0.0, "states_at_fermi_level_per_eV_per_atom": 0.47, "unenhanced_sommerfeld_coefficient_mJ_per_K2_per_mol_of_atoms": 1.1, "density_g_per_cm3": 10.27, "volume_Å3_per_atom": 15.0, "magnetic_order": "none", "dimensions_of_bonding": 3, "is_polar": false, "nearest_neighbours_Å": {"Pd–Zn": 2.64, "Nb–Pd": 2.84}, "neighbours": {"Nb": "8 Pd at 2.84 Å and 4 Nb at 2.84 Å [cuboctahedron]", "Pd": "4 Zn at 2.64 Å, 4 Nb at 2.84 Å and 4 Pd at 2.84 Å [cuboctahedron]", "Zn": "8 Pd at 2.64 Å and 4 Zn at 2.84 Å [cuboctahedron]"}, "shortest_distances_of_other_pairs_Å": {"Nb–Zn": 3.71}, "lowest_mixture_of_other_formulas": [{"formula": "PdZn", "space_group": "P4/mmm", "share_of_atoms": 0.5, "formation_energy_eV_per_atom": -0.596, "structure_is_from": "the Materials Project"}, {"formula": "NbPd2", "space_group": "Immm", "share_of_atoms": 0.25, "formation_energy_eV_per_atom": -0.436, "structure_is_from": "the Materials Project"}, {"formula": "Nb2Pd", "space_group": "Fmmm", "share_of_atoms": 0.25, "formation_energy_eV_per_atom": -0.244, "structure_is_from": "the Materials Project"}], "energy_above_that_mixture_meV_per_atom": 5}, "notes_on_the_results": {"notes": ["The relaxed crystal is itself among the listed phases, one from OQMD.", "No lower state came from starting with parallel or opposed spins."]}, "run_times": {"relaxation_and_ground_state": ["The learned potential PET-MAD, first guess at the structure, which DFT may not use (4 atoms): 12 s on 4 vCPUs (Intel Xeon).", "r²SCAN single point, 9 runs: from 6 s (4 atoms, 576 k-points, light settings) to 19 s (8 atoms, 288 k-points, spin-polarised, light settings) on 4 vCPUs (AMD EPYC), summing to 1.7 min.", "r²SCAN relaxation (4 atoms, 600 k-points, 5 steps): 11 s on 4 vCPUs (AMD EPYC).", "r²SCAN relaxation (4 atoms, 3,468 k-points, 5 steps): 12 s on 16 vCPUs (AMD EPYC).", "r²SCAN single point with band energies (4 atoms, 726 k-points, bands at 328 k-points): 14 s on 4 vCPUs (AMD EPYC).", "Together these used 12 vCPU-minutes."]}}